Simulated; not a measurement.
{"formula": "Ni3V2O8", "space_group": "Cmce", "property": "relaxed structure and ground state", "method": {"name": "r²SCAN+D3", "program": "dft", "in_general": "The crystal is relaxed with density functional theory in a plane-wave PAW code, using r²SCAN+D3, with spin. That is r²SCAN, a meta-GGA functional, with the D3(BJ) correction for dispersion forces. DFT starts from a learned potential's guess (PET-MAD or PET-OMat) where that lies near the starting structure, and from the starting structure too where the guess goes far. A few collinear magnetic orders are tried wherever a moment survives, and the relaxation keeps the starting symmetry unless such an order lowers it. All this is at 0 K, for perfectly ordered crystals, without zero-point energy, spin–orbit coupling or a Hubbard U. D3 adds an attraction between pairs of atoms, whose strength goes by their elements and their numbers of neighbours. It is used with Becke–Johnson damping and without its three-body term. D4 has one, but its pair terms differ too, since they depend on charges and have other fitted numbers. In the binding between layers, chains or molecules, that difference outweighed the triples in about half of 38 crystals that we compared. For some elements the pairs' strength can change abruptly with the number of neighbours, which put steps of up to 75 meV per atom in the energies of their measured crystals as we scaled the cells. Such steps turned up with Cr, Mn, Fe, Co, Ni, Ge, Mo, Tc, Ru, Pd, In, Sn, W, Re, Tl and Pb, though seldom with some of them."}, "notes": ["The dispersion term of r²SCAN+D3 can change abruptly with an atom's number of neighbours. As we scaled measured crystals' cells, this put steps of up to 15 meV per atom in the energies of some with Ni. We didn't check this crystal or its elements' references for such a step. One could make its cell and energy wrong."], "structure": {"cell": {"a": 5.858, "b": 11.338, "c": 8.168}, "sites": [["Ni", "4a", 0, 0, 0], ["Ni", "8e", 0.25, 0.1301, 0.25], ["V", "8f", 0, 0.1247, 0.6184], ["O", "8f", 0, -0.0002, 0.2459], ["O", "8f", 0, 0.248, 0.2319], ["O", "16g", 0.2369, 0.1189, 0.4977]], "relaxed_in": "r²SCAN+D3", "starting_structure": "a measured one from the Crystallography Open Database", "before_relaxation": {"space_group": "Cmce", "cell": {"a": 5.933, "b": 11.385, "c": 8.239}, "sites": [["Ni", "4a", 0, 0, 0], ["Ni", "8e", 0.25, 0.131, 0.25], ["V", "8f", 0, 0.124, 0.62], ["O", "8f", 0, 0.001, 0.241], ["O", "8f", 0, 0.249, 0.233], ["O", "16g", 0.237, 0.121, 0.495]]}}, "values": {"volume_Å3_per_atom": 10.43, "density_g_per_cm3": 4.97, "formation_energy_eV_per_atom": -1.967, "band_gap_eV": 2.01, "least_direct_gap_eV": 2.1, "magnetic_order": "ferrimagnetic", "net_spin_moment_μB_per_formula_unit": 2.0, "largest_atomic_spin_moment_μB": 1.6}, "measured": ["Measured at an unlisted temperature: a = 5.933 Å, b = 11.385 Å and c = 8.239 Å (Isasi, Journal of Alloys and Compounds 322, 89, 2001; COD 1526438). The relaxed volume is 2.5% smaller. In the measured cell, the relaxed fractional coordinates put every atom within 0.05 Å of its measured place."], "notes_on_the_results": {"notes": ["Relaxed Ni₃V₂O₈: space group Cmce, 26 atoms in the primitive cell, 10.43 Å³ per atom, 4.97 g/cm³", "Neighbours: Ni1 has 6 O (2 at 2.01 and 4 at 2.05 Å) [NiO₆ octahedron, angles 82 to 98°]. Ni2 has 6 O (2 at 1.99, 2 at 2.03 and 2 at 2.08 Å) [NiO₆ octahedron, angles 87 to 96°]. V has 4 O (2 at 1.70, 1 at 1.72 and 1 at 1.80 Å) [VO₄ tetrahedron]. O1 has 1 V at 1.80 Å and 3 Ni (1 at 2.01 and 2 at 2.08 Å). O2 has 1 V at 1.72 Å and 2 Ni at 1.99 Å. O3 has 1 V at 1.70 Å and 2 Ni at 2.03 and 2.05 Å. The shortest Ni–Ni distance is 2.91 Å, Ni–V 3.32 Å and V–V 3.43 Å.", "Formation energy: −1.967 eV per atom, from ferromagnetic fcc Ni (space group Fm-3m), bcc V (space group Im-3m) and O₂ molecules.", "Magnetism: undecided, since the lowest states are too close to rank with confidence. One has opposed spins and no net moment, and the results here are for another, which is ferrimagnetic, with a net moment of 2.00 μB per formula unit (μ₀M = 0.172 T). Spins are opposed in half of the Ni1–Ni2 pairs at 2.91 Å and in all of the Ni2–Ni2 pairs at 2.93 Å. The moments within atomic spheres, whose radii are about 0.4 of each atom's shortest bond and so grow with it, are Ni1 1.60; Ni2 ±1.60; V 0.04; O1 0.04; O3 0.05 and 0.00 μB.", "This is the lowest state found from 19 collinear starts. On the structure relaxed from parallel spins, rougher runs with fewer k-points give the states these energies in meV per Ni, by the share of pairs that are opposed: this order (half of Ni1–Ni2 at 2.92 Å, none of Ni1–Ni1 at 5.03 Å and all of Ni2–Ni2 at 5.05 Å), −1.9; half of Ni1–Ni2 at 2.92 Å, all of Ni1–Ni1 at 5.03 Å and all of Ni2–Ni2 at 5.05 Å, −1.9; half of Ni1–Ni2 at 2.92 Å, none of Ni1–Ni1 at 5.03 Å and none of Ni2–Ni2 at 5.05 Å, −1.0; parallel, 0; all of Ni1–Ni2 at 2.92 Å, none of Ni1–Ni1 at 5.03 Å and none of Ni2–Ni2 at 5.05 Å, +0.5. With each relaxed and with the full k-points, this state lies 2.1 meV per Ni below parallel spins. In the rougher runs, an opposed order at −0.9 meV per Ni has a gap in r²SCAN+D3 that is 0.41 eV wider than parallel spins'. The list leaves out further states, from −0.9 up.", "Band gap (r²SCAN+D3): 2.01 eV, from the top of the valence bands at the zone-boundary point k = (0, 1, 0) in the majority spin to the bottom of the conduction bands at a point near k = (0.04, 0, 0.43) in the other. The least direct gap within one spin is 2.10 eV, at a point near k = (0, 0, 0.42). Here k is in the reciprocal axes of the conventional cell."]}, "run_times": {"this_calculation": ["The learned potential PET-OMat, first guess at the structure, which DFT may not use (26 atoms): 10 s on 4 vCPUs (AMD EPYC).", "r²SCAN+D3 single point, 17 runs: from 9 s (26 atoms, 24 k-points, light settings) to 35 s (52 atoms, 12 k-points, spin-polarised, light settings) on 4 vCPUs (AMD EPYC), summing to 5.6 min.", "r²SCAN+D3 single point, 6 runs (spin-polarised): from 5 s (26 atoms, 24 k-points, light settings) to 26 s (26 atoms, 160 k-points) on 16 vCPUs, summing to 1.7 min.", "r²SCAN+D3 relaxation, 3 runs (26 atoms, spin-polarised): from 30 s (160 k-points, 4 steps) to 2.6 min (160 k-points, 5 steps) on 16 vCPUs, summing to 3.8 min.", "r²SCAN+D3 single point with band energies, 3 runs (26 atoms, 160 k-points, spin-polarised): from 24 s (bands at 17 k-points) to 39 s (bands at 64 k-points) on 16 vCPUs, summing to 88 s.", "s-dftd3, D3 dispersion energies at several volumes (26 atoms): 2 s on 4 vCPUs (AMD EPYC).", "Together these used 2.2 vCPU-hours."]}}